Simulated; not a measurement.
{"formula": "PtAlSi", "space_group": "F-43m", "property": "surface energy and work function", "of": {"face": "(1 1 0)", "termination": "PtAlSi, with PtAlSi at 2.05 Å beneath it as cut"}, "method": {"name": "r²SCAN on a slab", "program": "dft", "known_error": "In our r²SCAN tests, work functions were 0.2 eV too low on average and up to 0.7 (37 faces of 16 crystals), and five elements' mean surface energies within 21% of measurement; compounds' are untested."}, "notes": ["The surface stress is rough: in our test on one face of a metal, it went from 0.8 to 1.9 N/m with the mesh and the thickness.", "The slab is bare and stoichiometric. A learned potential (PET-OMat) chose its cut and starting positions, from which r²SCAN relaxed it. A reconstruction may have been missed, and no other thickness was tried.", "The values leave out spin–orbit coupling."], "values": {"surface_energy_J_per_m2": 1.53, "work_function_eV": 4.8, "tensile_surface_stress_averaged_over_directions_N_per_m": 0.5, "outer_atoms_move_out_from_slab_middle_A": {"Pt": -0.1, "Al": -0.07, "Si": -0.08}}, "structure": {"cell": {"a": 5.799}, "sites": [["Pt", "4a", 0, 0, 0], ["Al", "4c", 0.25, 0.25, 0.25], ["Si", "4d", 0.75, 0.75, 0.75]], "relaxed_in": "r²SCAN", "starting_structure": "a calculated one from the Alexandria database", "slab": {"atoms": 24, "thickness_A": 16.4, "surface_cell": {"a": 4.1, "b": 5.8, "gamma": 90.0}}}, "ground_state": {"method": "r²SCAN", "program": "dft", "energy_above_hull_meV_per_atom": 0, "magnetic_order": "none"}, "notes_on_the_results": {"notes": ["The cut breaks 8.4 Pt–Al (2.51 Å) and 8.4 Pt–Si (2.51 Å) bonds per nm², besides 16.8 Al–Si (2.90 Å) contacts, for the two new faces together.", "Another cut of this face gives 1.52 J/m²."]}, "run_times": {"this_property": ["The learned potential PET-OMat, first guess at the structure, which DFT may not use (3 atoms): 13 s on 4 vCPUs (AMD EPYC).", "The learned potential PET-OMat, screening and relaxations of candidate slabs, 3 runs (at most 112 atoms): from 31 s (1 face) to 94 s (7 faces) on 16 vCPUs (AMD EPYC), summing to 2.6 min.", "r²SCAN relaxation in a fixed cell (15 atoms, 81 k-points, cell with vacuum, 5 steps): 31 s on 4 vCPUs (Intel Xeon).", "r²SCAN relaxation in a fixed cell (24 atoms, 63 k-points, cell with vacuum, 4 steps): 4 s on one H100 GPU.", "r²SCAN relaxation in a fixed cell, 3 runs (cell with vacuum): from 17 s (15 atoms, 81 k-points, 5 steps) to 52 s (48 atoms, 36 k-points, 6 steps) on 16 vCPUs, summing to 1.9 min.", "r²SCAN single point, 6 runs: from 33 s (3 atoms, 4,508 k-points) to 2.8 min (24 atoms, 140 k-points, cell with vacuum) on 4 vCPUs, summing to 6.7 min.", "r²SCAN single point, 4 runs: from 22 s (15 atoms, 196 k-points, cell with vacuum) to 55 s (30 atoms, 100 k-points, cell with vacuum) on 16 vCPUs, summing to 2.7 min.", "Together these used 2.4 vCPU-hours and 4 s of an H100.", "These runs were for 5 cuts of its faces together."]}}